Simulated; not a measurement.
{"formula": "NaSb", "space_group": "P2_1/c", "property": "an insulator's quasiparticle gap, with spin–orbit coupling", "method": {"name": "G₀W₀ with spin–orbit coupling, starting from the crystal as relaxed in r²SCAN+rVV10", "program": "dft", "run_in": "G₀W₀ with spin–orbit coupling", "as_run": ["G₀W₀ from r²SCAN, by the DFT code, on the structure that r²SCAN+rVV10 relaxed in the DFT code, with the screening's full dependence on frequency and without phonons. Each band edge is then moved as spin–orbit coupling moves it in r²SCAN."], "by_quantity": ["band gap, least direct gap: G₀W₀ from r²SCAN, plus r²SCAN's shift by spin–orbit coupling"], "in_general": "One step of many-body perturbation theory corrects the band edges, usually r²SCAN's. With elements beyond Ni, each then moves as spin–orbit coupling moves it in r²SCAN. Excitons and phonons are left out. On 23 heavy-atom crystals it missed measured gaps by 0.2 eV on average and 0.9 at worst, mostly too wide. Beyond those, CsF's was 0.8 too narrow. Copper's filled d levels make gaps about 1 eV too narrow, probably partly because our basis is incomplete. The DFT code calculates the quasiparticle levels, and r²SCAN's with and without the coupling. Our own scripts extrapolate the first in plane waves and k-points, interpolate them onto the crystal's denser bands, and add the coupling's effect.", "caveats": ["No parameter was fitted to measurement, but r²SCAN is G₀W₀'s usual start here because it came nearest to measured gaps in tests, which may have included this crystal."]}, "notes": ["G₀W₀ from r²SCAN, by the DFT code, on the structure that r²SCAN+rVV10 relaxed in the DFT code, with the screening's full dependence on frequency and without phonons. Each band edge is then moved as spin–orbit coupling moves it in r²SCAN."], "caution": "Some of these results are doubtful; see the notes after them.", "structure": {"cell": {"a": 6.731, "b": 6.299, "c": 12.37, "beta": 117.12}, "sites": [["Na", "4e", 0.23, 0.0999, 0.3263], ["Na", "4e", 0.233, 0.6625, 0.5404], ["Sb", "4e", 0.2911, 0.1617, 0.6036], ["Sb", "4e", 0.3049, 0.598, 0.2966]], "relaxed_in": "r²SCAN+rVV10", "starting_structure": "a measured one from the Crystallography Open Database"}, "values": {"band_gap_by_G₀W₀_plus_r²SCAN's_shift_by_spin–orbit_coupling_in_eV": 1.11, "least_direct_gap_by_G₀W₀_plus_r²SCAN's_shift_by_spin–orbit_coupling_in_eV": 1.29, "excess_of_the_least_direct_gap_over_the_band_gap_by_G₀W₀_plus_r²SCAN's_shift_by_spin–orbit_coupling_in_eV": 0.18}, "notes_on_the_results": {"notes": ["Band gap in G₀W₀, with spin–orbit coupling: 1.11 eV, indirect, from a point near k = (0.5, 0.38, 0) to a point near k = (0.27, 0, −0.04). The least direct gap is 1.29 eV, at a point near k = (0.25, 0, 0.04). Here k is in the reciprocal axes of the conventional cell. Without the coupling the band gap is 1.12 eV. The steps and the error that follow are of that gap.", "In r²SCAN without rVV10, G₀W₀'s two edge states lie 0.71 eV apart. With bare exact exchange in place of r²SCAN's exchange and correlation they would lie 5.1 eV apart, so screening takes back 3.9 eV. The quasiparticles' weights Z are 0.73 at the top and 0.75 at the bottom.", "Convergence: 16 k-points, with the screening and the empty bands cut off at 100 eV, give an unconverged 1.08 eV. Extrapolating the mesh, from 4 and 16 points, changes that by +0.01 eV. Extrapolating the basis, by runs with harder PAW files and cutoffs of up to 260 eV on a coarser mesh, and by a remainder that is fitted to higher cutoffs in small cells, changes it by +0.03 eV. An edge lies between the mesh's points, where the correction is interpolated. The numerical error is about ±0.06 eV, mostly from the basis."], "on_the_method": {"caveats": ["An edge lies between the mesh's points, where the correction is interpolated. The numerical error is about ±0.06 eV, mostly from the basis."], "uncertainty_of_the_calculation": {"band gap": "0.06 eV"}}}, "run_times": {"this_calculation": ["G₀W₀@r²SCAN quasiparticle energies with their ground state, 3 runs (16 atoms): from 51 s (2 k-points, 1,156 bands, 100 eV screening cutoff) to 89 s (2 k-points, 1,260 bands, 105 eV screening cutoff) on 4 vCPUs (Intel Xeon), summing to 3.6 min.", "G₀W₀@r²SCAN quasiparticle energies with their ground state, 2 runs (16 atoms): 28 s (2 k-points, 2,367 bands, 165 eV screening cutoff) and 43 s (16 k-points, 1,156 bands, 100 eV screening cutoff) on 16 vCPUs (AMD EPYC).", "G₀W₀@r²SCAN quasiparticle energies with their ground state (16 atoms, 2 k-points, 4,564 bands, 260 eV screening cutoff): 3.0 min on 60 vCPUs (AMD EPYC).", "r²SCAN+rVV10 single point with band energies, 2 runs (16 atoms, 48 k-points): 12 s (bands at 5 k-points) and 20 s (bands at 3 k-points) on 4 vCPUs.", "r²SCAN single point, 2 runs (16 atoms): 22 s (24 k-points) and 28 s (90 k-points) on 4 vCPUs.", "r²SCAN single point with band energies, 5 runs (16 atoms, 48 k-points): from 12 s (bands at 10 k-points) to 1.9 min (bands at 65 k-points) on 4 vCPUs, summing to 4.6 min.", "r²SCAN+SOC single point with band energies (16 atoms, 36 k-points, with a search for the band edges over many further k-points): 3 s on one H100 GPU.", "Together these used 4.0 vCPU-hours and 3 s of an H100."]}}